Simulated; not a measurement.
{"formula": "As4S3", "space_group": "Pnma", "property": "relaxed structure and ground state", "method": {"name": "MS2", "program": "VASP 6.6.1", "in_general": "The crystal is relaxed with density functional theory in VASP, a plane-wave PAW code, using MS2, a meta-GGA functional, with spin. DFT starts from a learned potential's guess (PET-MAD or PET-OMat) where that lies near the starting structure, and from the starting structure too where the guess goes far. A few collinear magnetic orders are tried wherever a moment survives, and the relaxation keeps the starting symmetry unless such an order lowers it. All this is at 0 K, for perfectly ordered crystals, without zero-point energy, spin–orbit coupling, a Hubbard U or long-range dispersion forces. VASP gives the energies, forces and stresses, and our own optimiser moves the atoms and the cell, with the stress corrected for the finite cutoff. In our tests, runs on one structure settled in states up to 0.17 eV per atom apart, and volumes were up to 8% too small.", "caveats": ["Another known form has the same space group, so a measurement may be of that."]}, "structure": {"cell": {"a": 9.41, "b": 8.314, "c": 10.645}, "sites": [["As", "4c", 0.0114, 0.25, 0.0827], ["As", "4c", 0.1674, 0.25, 0.5518], ["As", "8d", 0.1556, 0.6011, 0.782], ["S", "4c", 0.3988, 0.25, 0.5991], ["S", "8d", 0.1689, 0.0483, 0.4135]], "relaxed_in": "MS2", "starting_structure": "a measured one from the Crystallography Open Database", "before_relaxation": {"space_group": "Pnma", "cell": {"a": 9.12, "b": 7.99, "c": 10.1}, "sites": [["As", "4c", 0.0188, 0.25, 0.0697], ["As", "4c", 0.1575, 0.25, 0.5587], ["As", "8d", 0.1466, 0.5966, 0.7838], ["S", "4c", 0.3921, 0.25, 0.617], ["S", "8d", 0.1674, 0.0402, 0.4149]]}}, "values": {"volume_Å3_per_atom": 29.74, "density_g_per_cm3": 3.16, "formation_energy_eV_per_atom": -0.139, "band_gap_eV": 2.55, "least_direct_gap_eV": 2.55, "magnetic_order": "none"}, "measured": ["Measured at an unlisted temperature: a = 9.120 Å, b = 7.990 Å and c = 10.100 Å (Journal of the Chemical Society A: Inorganic, Physical, Theoretical, page 1800, 1970; COD 9012835). The relaxed volume is 13.2% larger. In the measured cell, the relaxed fractional coordinates put every atom within 0.20 Å of its measured place."], "notes_on_the_results": {"notes": ["Relaxed As₄S₃: space group Pnma, 28 atoms in the primitive cell, 29.74 Å³ per atom, 3.16 g/cm³", "Neighbours: As1 has 1 S at 2.21 Å and 2 As at 2.47 Å. As2 has 3 S at 2.23 Å [AsS₃ trigonal pyramid]. As3 has 1 S at 2.21 Å and 2 As at 2.47 and 2.48 Å. S1 has 2 As at 2.21 and 2.23 Å (106° apart). S2 has 2 As at 2.21 and 2.23 Å (106° apart).", "The strongest bonds, judged by their lengths, form separate As₄S₃ groups, and the shortest contact between those is As–S at 3.72 Å.", "DFT ends in this structure both from the starting structure and from a learned potential's guess.", "Formation energy: −0.139 eV per atom, from grey As (space group R-3m) and orthorhombic S₈ (space group Fddd).", "Magnetism: no moments survive from a start with parallel spins.", "Band gap (MS2): 2.55 eV, direct, at Γ."]}, "run_times": {"this_calculation": ["VASP, MS2 single point, 2 runs (28 atoms, 8 k-points, spin-polarised, light settings): 6.2 to 13 min each on 16 vCPUs (AMD EPYC).", "The learned potential PET-OMat, finite-difference Hessian to precondition DFT's relaxation, 4 runs (28 atoms): 12 to 16 s each on 4 vCPUs (AMD EPYC), summing to 55 s.", "VASP, MS2 relaxation, 4 runs (28 atoms): from 19 min (4 k-points, 7 steps) to 56 min (4 k-points, 11 steps) on 16 vCPUs (AMD EPYC), summing to 2.6 h.", "VASP, MS2 single point with band energies (28 atoms, 3×3×3 k-mesh, bands at 51 k-points): 35 min on 16 vCPUs (AMD EPYC).", "Together these used 56 vCPU-hours."]}}